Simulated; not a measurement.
{"formula": "Ba2CrO5", "space_group": "C2/m", "property": "electric field gradients and quadrupole couplings", "method": {"name": "r²SCAN", "program": "dft", "known_error": "In our tests on 74 crystals, 83 quadrupole couplings of various elements lay typically 10% from the measured ones, and within 25% four times in five, though small ones can be far off."}, "notes": ["The gradients are for atoms at rest. Vzz is the tensor's principal value of largest size. A coupling is the size of eQVzz/h, for the isotope's tabulated quadrupole moment Q (Stone, IAEA, INDC(NDS)-0833, 2021). A site's number counts its element's sites in the structure's order.", "The remaining notes are on the crystal's structure and ground state.", "The gap in r²SCAN is typically 20 to 30% too narrow, by our tests."], "caution": "Some of these results are doubtful; see the notes after them.", "structure": {"cell": {"a": 14.453, "b": 5.946, "c": 7.532, "beta": 116.21}, "sites": [["Ba", "4i", 0.0142, 0, 0.2659], ["Ba", "4i", 0.3477, 0, 0.8836], ["Cr", "4i", 0.3315, 0, 0.3524], ["O", "4g", 0, 0.2473, 0], ["O", "4i", 0.2156, 0, 0.3413], ["O", "4i", 0.4156, 0, 0.5848], ["O", "8j", 0.1552, 0.2732, 0.7614]], "relaxed_in": "r²SCAN", "starting_structure": "a calculated one from the Open Quantum Materials Database"}, "values": {"sites": {"Ba1": {"Vzz_1e21_V_per_m2": 8.05, "asymmetry": 0.33, "isotope": "137Ba", "quadrupole_coupling_size_MHz": 45.9, "highest_NQR_line_MHz": 23.4}, "Ba2": {"Vzz_1e21_V_per_m2": -15.9, "asymmetry": 0.78, "isotope": "137Ba", "quadrupole_coupling_size_MHz": 90.6, "highest_NQR_line_MHz": 49.7}, "Cr": {"Vzz_1e21_V_per_m2": -0.9, "asymmetry": 0.35, "isotope": "53Cr", "quadrupole_coupling_size_MHz": 3.25, "highest_NQR_line_MHz": 1.66}, "O1": {"Vzz_1e21_V_per_m2": -1.51, "asymmetry": 0.97, "isotope": "17O", "quadrupole_coupling_size_MHz": 0.935, "highest_NQR_line_MHz": 0.249}, "O2": {"Vzz_1e21_V_per_m2": 2.86, "asymmetry": 0.39, "Vzz_axis": "along a (towards a neighbouring Cr)", "isotope": "17O", "quadrupole_coupling_size_MHz": 1.77, "highest_NQR_line_MHz": 0.516}, "O3": {"Vzz_1e21_V_per_m2": 2.85, "asymmetry": 0.51, "Vzz_axis": "towards a neighbouring Cr", "isotope": "17O", "quadrupole_coupling_size_MHz": 1.76, "highest_NQR_line_MHz": 0.505}, "O4": {"Vzz_1e21_V_per_m2": 3.24, "asymmetry": 0.35, "Vzz_axis": "towards a neighbouring Cr", "isotope": "17O", "quadrupole_coupling_size_MHz": 2.01, "highest_NQR_line_MHz": 0.588}}}, "ground_state": {"method": "r²SCAN", "program": "dft", "energy_above_hull_meV_per_atom": 8, "magnetic_order": "none"}, "notes_on_the_results": {"notes": ["By Löwdin's projections, O2's p orbital along the axis of Vzz holds 1.50 electrons, and the two across it 1.62 each on average; O3's p orbital along the axis of Vzz holds 1.49 electrons, and the two across it 1.61 each on average; O4's p orbital along the axis of Vzz holds 1.51 electrons, and the two across it 1.62 each on average. These counts move charge from anions to cations, so they compare only between sites with like neighbours, and to about 0.03 electron. In our tests an imbalance of under 0.2 electron followed the gradient poorly.", "Where the asymmetry is near 1, Vzz's sign and axis say little."]}, "run_times": {"this_property": ["r²SCAN single point with electric field gradients (16 atoms, 135 k-points): 7 s on 16 vCPUs (AMD EPYC).", "r²SCAN single point (16 atoms, 135 k-points): 11 s on 16 vCPUs (AMD EPYC).", "Together these used 4.8 vCPU-minutes."]}}